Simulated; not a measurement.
{"formula": "Y2Cu4GaGe3", "space_group": "P-4m2", "property": "relaxed structure and formation energy", "method": {"name": "r²SCAN", "program": "dft", "known_error": "On alloys and other crystals with few anions or none in our tests, it missed measured formation enthalpies by 0.05 eV per atom and volumes by 1.5% on average. Its competing phases and elements may have used any of our builds. Put on one zero, their energies agreed within 0.13 meV per atom in nine of ten, but about one magnetic run in fifty ended in another state."}, "notes": ["A learned potential took the relaxation's first steps, and DFT finished it. No distortion of lower symmetry was looked for, except any that an order of spins or orbitals brings, so the crystal may be unstable against one.", "The hull is built from a list of measured and predicted phases of these elements, in the same method. Most of those were relaxed by a learned potential and then loosely by DFT, which in a few left the potential's cell as it was.", "In our tests the cohesive energies of 22 transition metals missed by 0.4 eV per atom on average, and a compound carries its elements' errors in proportion.", "The states at the Fermi level are averaged over about 0.1 eV.", "A label such as Cu1 counts that element's sites, in the structure's order.", "The formation energy is relative to hcp Y (ferromagnetic in r²SCAN, unlike the real metal; the moments lower that metal by about 40 meV per Y atom), fcc Cu, α-Ga and diamond Ge.", "Our list of phases has no other structure of this formula, so none was compared."], "structure": {"cell": {"a": 4.036, "c": 10.216}, "sites": [["Y", "2g", 0, 0.5, 0.2438], ["Cu", "1a", 0, 0, 0], ["Cu", "1b", 0.5, 0.5, 0], ["Cu", "2g", 0, 0.5, 0.6364], ["Ga", "1c", 0.5, 0.5, 0.5], ["Ge", "1d", 0, 0, 0.5], ["Ge", "2g", 0, 0.5, 0.8665]], "relaxed_in": "r²SCAN", "before_relaxation": {"source": "a calculated one from the Alexandria database", "space_group": "P-4m2", "cell": {"a": 4.084, "c": 10.261}, "sites": [["Y", "2g", 0, 0.5, 0.2437], ["Cu", "1a", 0, 0, 0], ["Cu", "1b", 0.5, 0.5, 0], ["Cu", "2g", 0, 0.5, 0.6367], ["Ga", "1c", 0.5, 0.5, 0.5], ["Ge", "1d", 0, 0, 0.5], ["Ge", "2g", 0, 0.5, 0.867]]}}, "values": {"formation_energy_eV_per_atom": -0.54, "energy_above_hull_meV_per_atom": 15, "cohesive_energy_eV_per_atom": 4.37, "band_gap_eV": 0.0, "states_at_fermi_level_per_eV_per_atom": 0.31, "unenhanced_sommerfeld_coefficient_mJ_per_K2_per_mol_of_atoms": 0.73, "density_g_per_cm3": 7.18, "volume_Å3_per_atom": 16.64, "magnetic_order": "none", "dimensions_of_bonding": 3, "is_polar": false, "nearest_neighbours_Å": {"Cu–Ge": 2.35, "Cu–Ga": 2.45, "Y–Ge": 3.07}, "neighbours": {"Y": "6 Ge (4 at 3.07 and 2 at 3.30 Å), 8 Cu (4 at 3.11 and 4 at 3.21 Å) and 2 Ga at 3.30 Å [1 more Ge at 3.85 Å]", "Cu1 and Cu2": "4 Ge at 2.44 Å, 4 Cu at 2.85 Å and 4 Y at 3.21 Å", "Cu3": "3 Ge (1 at 2.35 and 2 at 2.45 Å), 2 Ga at 2.45 Å and 4 Y at 3.11 Å", "Ga": "4 Cu at 2.45 Å, 4 Ge at 2.85 Å and 4 Y at 3.30 Å [distorted cuboctahedron]", "Ge1": "4 Cu at 2.45 Å, 4 Ga at 2.85 Å and 4 Y at 3.30 Å [distorted cuboctahedron]", "Ge2": "5 Cu (1 at 2.35 and 4 at 2.44 Å) and 4 Y at 3.07 Å"}, "shortest_distances_of_other_pairs_Å": {"Ge–Ge": 3.95}, "lowest_mixture_of_other_formulas": [{"formula": "YCu2Ge2", "space_group": "I4/mmm", "share_of_atoms": 0.5, "formation_energy_eV_per_atom": -0.552, "structure_is_from": "the Materials Project"}, {"formula": "YCu2GaGe", "space_group": "P4/nmm", "share_of_atoms": 0.5, "formation_energy_eV_per_atom": -0.56, "structure_is_by_analogy": true}], "energy_above_that_mixture_meV_per_atom": 15}, "notes_on_the_results": {"notes": ["No lower state came from starting with parallel or opposed spins."]}, "run_times": {"relaxation_and_ground_state": ["The learned potential PET-MAD, first guess at the structure, which DFT may not use (10 atoms): 14 s on 4 vCPUs (AMD EPYC).", "r²SCAN single point, 10 runs: from 11 s (10 atoms, 196 k-points, light settings) to 2.0 min (20 atoms, 98 k-points, spin-polarised, light settings) on 4 vCPUs (AMD EPYC), summing to 6.1 min.", "r²SCAN single point, 2 runs (20 atoms, 108 k-points, spin-polarised, light settings): 23 to 30 s each on 16 vCPUs (AMD EPYC).", "r²SCAN relaxation, 2 runs (10 atoms, 5 steps): 12 s (256 k-points) and 18 s (576 k-points) on 16 vCPUs (AMD EPYC).", "r²SCAN single point with band energies (10 atoms, 256 k-points, bands at 148 k-points): 15 s on 16 vCPUs (AMD EPYC).", "Together these used 52 vCPU-minutes."]}}